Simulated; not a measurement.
{"formula": "CsMgAuSe2", "space_group": "Cmme", "property": "spin–orbit splittings at the band edges", "method": {"name": "r²SCAN with spin–orbit coupling", "program": "dft", "known_error": "In our tests on 11 semiconductors with no atom heavier than tellurium, r²SCAN's split-off energies were typically 5% under the measured ones (in Carrier and Wei, arXiv:cond-mat/0403409), while its gaps are usually too narrow, and its spin splittings have had only one test against measurement (Sakano et al., arXiv:1205.3005)."}, "notes": ["The bands, and so the gap, were made self-consistent with spin–orbit coupling, with no atom moved.", "The crystal has an inversion, which with time reversal keeps every level twofold, so no band's spins are split.", "Coordinates of k are in the reciprocal axes of the conventional cell.", "The remaining notes are on the crystal's structure and ground state.", "The gap in r²SCAN+rVV10 is typically 20 to 30% too narrow, by our tests.", "With spin–orbit coupling a gap in r²SCAN+rVV10 is usually too narrow, so it needn't be nearer the real one than the gap without."], "values": {"r²SCAN_gap_without_the_coupling_eV": 2.5, "r²SCAN_gap_with_the_coupling_eV": 2.31, "valence_top_at": "Γ", "conduction_bottom_at": "zone-boundary point k = (0, 1, 0)", "valence_spin_splitting_meV": 0, "valence_spin_splitting_coefficient_α_eV_Å": 0, "conduction_spin_splitting_meV": 0, "conduction_spin_splitting_coefficient_α_eV_Å": 0}, "structure": {"cell": {"a": 6.497, "b": 14.404, "c": 6.231}, "sites": [["Cs", "4g", 0, 0.25, 0.2843], ["Mg", "4a", 0.25, 0, 0], ["Au", "4d", 0, 0, 0.5], ["Se", "8m", 0, 0.1103, 0.7971]], "relaxed_in": "r²SCAN+rVV10", "starting_structure": "a calculated one, made by putting other elements into a structure from the Materials Project or the Crystallography Open Database and relaxing it with the learned potential PET-OMat"}, "ground_state": {"method": "r²SCAN+rVV10", "program": "dft", "energy_above_hull_meV_per_atom": 0, "magnetic_order": "none"}, "notes_on_the_results": {"notes": ["Without the coupling, neither edge is a threefold level that lies clear of the other bands, so no split-off energy is given."]}, "run_times": {"this_property": ["r²SCAN single point, 2 runs (10 atoms): 14 s (36 k-points) and 20 s (128 k-points) on 4 vCPUs (Intel Xeon).", "r²SCAN single point with band energies, 2 runs (10 atoms, 36 k-points): 12 s (bands at 4 k-points) and 26 s (bands at 63 k-points) on 4 vCPUs (Intel Xeon).", "r²SCAN+SOC single point with band energies (10 atoms, 36 k-points, with a search for the band edges over many further k-points): 9 s on 16 vCPUs (AMD EPYC).", "Together these used 7.2 vCPU-minutes."]}}